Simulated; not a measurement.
{"formula": "Sr3Ti2MoO9", "space_group": "C2/m", "property": "magnetic ground state among collinear orders", "method": {"name": "r²SCAN+U (U = 1.4 eV on Ti and 2.7 eV on Mo)", "program": "dft", "known_error": "On oxides and halides with a U in our tests, it told rightly whether a magnet has a net moment or is an antiferromagnet in 158 of 184, missed measured ordered moments by 0.3 μB on average, and gave an order to 10 of 11 that really have none. Its competing phases and elements may have used one too. Put on one zero, their energies agreed within 0.13 meV per atom in nine of ten, but about one magnetic run in fifty ended in another state."}, "notes": ["The moments are spins alone, and a site's is that within a sphere whose radius is about 0.4 of its atom's shortest bond. That holds only a third to three quarters of a 4d or 5d ion's spin.", "The gap in r²SCAN+U may be too narrow, but a U on Mo or W can also open a gap in a crystal that is really a metal.", "With a U, an order of the d orbitals can distort a crystal far more than it really does."], "caution": "Some of these results are doubtful; see the notes after them.", "values": {"magnetic_order": "antiferromagnetic", "kind_of_order_is_decided_in_this_method": true, "net_moment_μB_per_formula_unit": 0.0, "site_moments_μB": {"Mo": [1.0, -1.0]}, "list_of_orders": [{"order": "spins opposed in all of the Mo–Mo pairs at 5.56 Å, half at 5.57 Å and none at 6.87 Å", "energy_meV_per_magnetic_atom": -33}, {"order": "the ground state's order (spins opposed in all of the Mo–Mo pairs at 5.56 Å, half at 5.57 Å and all at 6.87 Å)", "energy_meV_per_magnetic_atom": -33}, {"order": "spins opposed in none of the Mo–Mo pairs at 5.56 Å, all at 5.57 Å and none at 6.87 Å", "energy_meV_per_magnetic_atom": -9.8}, {"order": "spins opposed in none of the Mo–Mo pairs at 5.56 Å, all at 5.57 Å and all at 6.87 Å", "energy_meV_per_magnetic_atom": -7.2}, {"order": "parallel spins", "energy_meV_per_magnetic_atom": 0}]}, "structure": {"cell": {"a": 9.687, "b": 5.559, "c": 6.848, "beta": 90.68}, "sites": [["Sr", "2a", 0, 0, 0], ["Sr", "4i", 0.3334, 0, 0.6704], ["Ti", "4i", 0.3325, 0, 0.164], ["Mo", "2c", 0, 0, 0.5], ["O", "2b", 0, 0.5, 0], ["O", "4e", 0.25, 0.25, 0], ["O", "4i", 0.1739, 0, 0.3296], ["O", "8j", 0.0809, 0.2522, 0.6713]], "relaxed_in": "r²SCAN+U (U = 1.4 eV on Ti and 2.7 eV on Mo)", "starting_structure": "a calculated one from the Alexandria database"}, "ground_state": {"method": "r²SCAN+U", "program": "dft", "energy_above_hull_meV_per_atom": 7}, "notes_on_the_results": {"notes": ["By their coarse meshes of k-points, the list's energies can be several meV off.", "The crystal's relaxation began in space group P-3m1 with 15 atoms in the primitive cell, and didn't keep that symmetry.", "Spins are parallel out to 5.56 Å, and opposed in all of the Mo–Mo pairs at 5.58 Å and in all at 6.85 Å.", "This is the lowest state found from seven collinear starts. The list's distances and energies, per Mo, are from rougher runs with fewer k-points, on the structure to which parallel spins first relaxed. With the two compared states relaxed and with the full k-points, this state lies 53 meV per Mo below parallel spins. The order that is lowest in the list has no final run to set against this one, so the pattern of the opposed spins is in doubt. The list leaves out further states, from −3.8 up. In the list, the state at 0 is a metal.", "Parallel spins gain 8.4 meV per Mo by a distortion that changes the crystal's symmetry, to which an opposed order led, and the comparison allows for that.", "The electrons with a U may settle in several states, and this is the lowest that a search found in this cell. The orbitals with a U have less symmetry than the starting structure, and the atoms were free to follow."]}}